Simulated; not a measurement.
{"formula": "Zn2In2S5", "space_group": "R3m", "property": "surface energy and band edges", "of": {"face": "(0 1 -1 11)", "terminations": ["half a plane of S, with In2S2 at 0.21 Å beneath it as cut", "half a plane of S, with S at 0.83 Å and Zn at 0.98 Å beneath it as cut"]}, "method": {"name": "r²SCAN+rVV10 on a slab", "program": "dft"}, "notes": ["The cut leaves half of one plane on each side, and a face that ends in a whole plane can have very different values.", "The cut breaks 5.3 In–S (2.45 to 2.68 Å) and 4.6 Zn–S (2.32 to 2.47 Å) bonds per nm², for the two new faces together.", "The slab's two sides differ, so its energy and stress are their means, and any pair of numbers is in the order of the terminations.", "The slab is bare and stoichiometric. A learned potential (PET-OMat) chose its cut."], "caution": "Some of these results are doubtful; see the notes after them.", "values": {"mean_surface_energy_J_per_m2": null, "ionisation_energy_eV": null, "electron_affinity_eV": null}, "structure": {"cell": {"a": 3.864, "c": 45.492}, "sites": [["Zn", "3a", 0, 0, 0], ["Zn", "3a", 0, 0, 0.1691], ["In", "3a", 0, 0, 0.407], ["In", "3a", 0, 0, 0.585], ["S", "3a", 0, 0, 0.0961], ["S", "3a", 0, 0, 0.2233], ["S", "3a", 0, 0, 0.3522], ["S", "3a", 0, 0, 0.4886], ["S", "3a", 0, 0, 0.951]], "relaxed_in": "r²SCAN+rVV10", "starting_structure": "a calculated one from the Materials Project", "slab": {"atoms": 108, "thickness_A": 15.6, "surface_cell": {"a": 7.73, "b": 19.6, "gamma": 84.3}}}, "ground_state": {"method": "r²SCAN+rVV10", "program": "dft", "energy_above_hull_meV_per_atom": 86, "magnetic_order": "none"}, "notes_on_the_results": {"notes": ["As cut, the slab has an electric field inside, from a polar cut or from charge that passes between its sides, and it wasn't relaxed. Another termination of this face needn't have one. Such a field tilts a slab's levels, and makes its energy depend on its thickness. So its figures are unreliable, and none is given as a value.", "The remaining notes are on the crystal's structure and ground state.", "In r²SCAN+rVV10, a gap as narrow as this crystal's is often half the real one, or less."], "on_the_method": {"known_error": "None applies, since it gives no value."}}, "run_times": {"this_property": ["The learned potential PET-OMat, first guess at the structure, which DFT may not use (9 atoms): 9 s on 4 vCPUs (AMD EPYC).", "The learned potential PET-OMat, screening and relaxations of candidate slabs, 5 runs (at most 128 atoms): from 82 s (1 face) to 7.3 min (14 faces) on 16 vCPUs (AMD EPYC), summing to 15 min.", "r²SCAN+rVV10 single point, 3 runs: from 15 s (9 atoms, 192 k-points) to 19 s (9 atoms, 176 k-points) on 4 vCPUs (AMD EPYC), summing to 53 s.", "r²SCAN+rVV10 single point, 26 runs: from 13 s (9 atoms, 208 k-points) to 8.6 min (108 atoms, 28 k-points, cell with vacuum) on 16 vCPUs (AMD EPYC), summing to 50 min.", "r²SCAN+rVV10 relaxation in a fixed cell (36 atoms, 12 k-points, cell with vacuum, 16 steps): 1.8 min on 16 vCPUs (AMD EPYC).", "r²SCAN+rVV10 single point with band energies, 2 runs (9 atoms, bands at 1 k-point): 7 s (121 k-points) and 8 s (100 k-points) on 4 vCPUs (AMD EPYC).", "HSE06 single point with band energies (9 atoms, 100 k-points, bands at 1 k-point): 31 s on 16 vCPUs (Intel Xeon).", "Together these used 18 vCPU-hours.", "These runs were for 7 cuts of its faces together."]}}